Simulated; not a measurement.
{"formula": "ScTi4Fe5", "space_group": "P4/mmm", "property": "Mössbauer parameters", "of": {"nucleus": "57Fe"}, "method": {"name": "r²SCAN", "program": "dft", "known_error": "In our tests its isomer shifts missed 37 measured ones by 0.07 mm/s on average, and its splittings were typically a quarter off, but far more in FeSi, FeP and FeSe and where d orbitals are nearly degenerate."}, "notes": ["The parameters are for atoms at rest. Velocities are for the γ ray of 14.41 keV. The splitting has the sign of eQVzz, for the excited level's tabulated quadrupole moment Q of +160 mb (Stone, IAEA, INDC(NDS)-0833, 2021). A site's number counts its element's sites in the structure's order.", "The isomer shift is against α-iron, at room temperature, from the density at the nucleus by a straight line that is fitted to the measured shifts of 37 sites.", "The remaining notes are on the crystal's structure and ground state.", "r²SCAN puts the magnetic metals Cr, Fe and Co too low in energy beside many of their compounds, so one that has been made can seem unstable, most of all where that element is among its competing phases."], "structure": {"cell": {"a": 2.961, "c": 14.916}, "sites": [["Sc", "1a", 0, 0, 0], ["Ti", "2g", 0, 0, 0.2033], ["Ti", "2g", 0, 0, 0.4013], ["Fe", "1d", 0.5, 0.5, 0.5], ["Fe", "2h", 0.5, 0.5, 0.1134], ["Fe", "2h", 0.5, 0.5, 0.3059]], "relaxed_in": "r²SCAN", "starting_structure": "a calculated one from the Alexandria database"}, "values": {"sites": {"Fe1": {"isomer_shift_mm_per_s": -0.25, "quadrupole_splitting_mm_per_s": -0.15, "Vzz_1e21_V_per_m2": -0.93, "asymmetry": 0, "Vzz_axis": "along c"}, "Fe2": {"isomer_shift_mm_per_s": -0.27, "quadrupole_splitting_mm_per_s": 0.29, "Vzz_1e21_V_per_m2": 1.75, "asymmetry": 0, "Vzz_axis": "along c"}, "Fe3": {"isomer_shift_mm_per_s": -0.25, "quadrupole_splitting_mm_per_s": -0.16, "Vzz_1e21_V_per_m2": -0.97, "asymmetry": 0, "Vzz_axis": "along c"}}, "mean_isomer_shift_mm_per_s": -0.26}, "ground_state": {"method": "r²SCAN", "program": "dft", "energy_above_hull_meV_per_atom": 59, "magnetic_order": "none"}, "notes_on_the_results": {"notes": ["By Löwdin's projections, Fe1's d orbitals hold 7.00 electrons, and dxy + dx²−y² − (dxz + dyz)/2 − dz² is 0.00, with z along the axis of Vzz; Fe2's d orbitals hold 7.04 electrons, and dxy + dx²−y² − (dxz + dyz)/2 − dz² is 0.00, with z along the axis of Vzz; Fe3's d orbitals hold 7.00 electrons, and dxy + dx²−y² − (dxz + dyz)/2 − dz² is −0.01, with z along the axis of Vzz. These counts move charge from anions to cations, so they compare only between sites with like neighbours, and to about 0.03 electron. A positive imbalance makes Vzz more positive, but uneven p orbitals, which aren't counted, often outweigh it."]}, "run_times": {"this_property": ["r²SCAN single point with electric field gradients (10 atoms, 3,136 k-points): 30 s on 16 vCPUs (AMD EPYC).", "r²SCAN single point with electric field gradients (10 atoms, 1,350 k-points): 41 s on 4 vCPUs (AMD EPYC).", "r²SCAN single point (10 atoms, 676 k-points): 29 s on 4 vCPUs (AMD EPYC).", "Together these used 13 vCPU-minutes."]}}